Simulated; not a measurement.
{"formula": "Ba2ScO4", "space_group": "I4/mmm", "property": "magnetic ordering temperature, exchange couplings and magnons", "method": {"name": "r²SCAN linear response, with a classical Monte Carlo", "program": "The DFT code and UppASD 6.0.2"}, "notes": ["These values belong to the calculated collinear order, which may well not be the real one, and another order would have others.", "The spins are turned slightly, with all the electrons free to relax, and the energy is mapped on E = −Σ J e·e over pairs of unit vectors, so a positive J favours parallel spins.", "The Curie–Weiss temperature is much rougher than an ordering temperature, and can have the wrong sign where couplings compete.", "A coupling's neighbours are the number of such pairs that an atom of its first site has, on average.", "An element's sites are numbered as they come in the structure.", "The remaining notes are on the crystal's structure and ground state.", "Without a U, r²SCAN can turn an insulating oxide or halide with moments into a metal.", "r²SCAN can give a metal moments that are too large, or that the real one lacks, and can choose the wrong order."], "caution": "Some of these results are doubtful; see the notes after them.", "values": {"curie_temperature_K": 182, "mean_field_temperature_K": 271, "curie_weiss_temperature_K": 267, "model_keeps_the_order": true, "magnon_bandwidth_meV": 947, "spin_wave_stiffness_meV_Å2": 771, "exchange_stiffness_pJ_per_m": 2.7, "mean_spins_with_what_they_induce_μB": {"O1": 0.2, "O2": 0.3}, "chief_couplings": [{"pair": "O1–O1", "distance_Å": 2.95, "neighbours": 4, "J_meV": -0.7}, {"pair": "O1–O1", "distance_Å": 4.18, "neighbours": 2, "J_meV": -2.0}, {"pair": "O1–O1", "distance_Å": 4.18, "neighbours": 2, "J_meV": 0.3}, {"pair": "O1–O1", "distance_Å": 6.67, "neighbours": 2, "J_meV": 2.3}, {"pair": "O1–O2", "distance_Å": 2.98, "neighbours": 4, "J_meV": 13.5}, {"pair": "O1–O2", "distance_Å": 5.0, "neighbours": 4, "J_meV": 1.6}, {"pair": "O2–O2", "distance_Å": 3.82, "neighbours": 4, "J_meV": 0.9}, {"pair": "O2–O2", "distance_Å": 4.18, "neighbours": 4, "J_meV": 0.3}, {"pair": "O2–O2", "distance_Å": 4.24, "neighbours": 1, "J_meV": 8.3}, {"pair": "O2–O2", "distance_Å": 5.95, "neighbours": 4, "J_meV": 3.0}]}, "structure": {"cell": {"a": 4.175, "c": 13.335}, "sites": [["Ba", "4e", 0, 0, 0.3579], ["Sc", "2a", 0, 0, 0], ["O", "4c", 0, 0.5, 0], ["O", "4e", 0, 0, 0.1591]], "relaxed_in": "r²SCAN", "starting_structure": "a calculated one from the Open Quantum Materials Database"}, "ground_state": {"method": "r²SCAN", "program": "dft", "energy_above_hull_meV_per_atom": 57, "magnetic_order": "ferromagnetic"}, "notes_on_the_results": {"notes": ["No d or f shell in it has a moment of over 0.25 μB, so the model takes the atoms with the largest moments for its spins. Such moments needn't act as rigid spins, so its temperatures may be far off.", "An oxide or a halide without a gap is often a false metal, whose couplings can be far from the real crystal's.", "In this calculation it is a metal.", "All of one atom's couplings add up to: O1 +56.7, O2 +80.8 meV. The model fades them out between 12 and 24 Å, and each sum is of the faded ones, though the chief couplings are given whole.", "In the model this order is stable against every small turn, so no spiral, canting or other order lies lower.", "Moments this small change their size as they turn, which the model leaves out, so the temperatures may be wrong by a factor of two or more.", "The magnons are from linear spin-wave theory without anisotropy. The higher magnons would be broadened by the electrons' spin flips. The model holds these small moments at a fixed size, so its magnons may be far off.", "The response is on a k-mesh of 864 points, with a smearing of 0.1 eV.", "A metal's distant couplings converge slowly. In our test on 142 metals of up to 16 atoms, by the force theorem, a k-mesh 1.5 times as fine, with the couplings faded out by 36 Å, changed the mean-field temperature by a median 1%. It changed those stiffnesses and magnon speeds that we would give as values by a median 3%, and one in ten by over 14%, and it reversed the order's stability against small turns in 9 of the metals."]}, "run_times": {"this_property": ["r²SCAN single point (7 atoms, 147 k-points, spin-polarised, light settings): 7 s on 4 vCPUs (AMD EPYC).", "r²SCAN single point with exchange couplings (7 atoms, 864 k-points, spin-polarised): 8.5 min on 4 vCPUs (Intel Xeon).", "UppASD, classical Heisenberg Monte Carlo temperature scan with the model's ground state and spin waves (4 spins and 3,988 couplings per cell, supercells of some thousands of spins): 4.2 min on 4 vCPUs (AMD EPYC).", "Together these used 51 vCPU-minutes."]}}